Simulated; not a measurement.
{"formula": "CuSc5Se8", "space_group": "F-43m", "property": "refractive index and optical absorption", "method": {"name": "r²SCAN by independent particles, moved to HSE06's gap, without excitons, local fields, phonons or spin–orbit coupling", "program": "dft", "known_error": "In our tests on 54 crystals with direct gaps over 1.2 eV, it missed the refractive index measured below the gap by 3% on average, while Abbe numbers were about a quarter too high, and absorption near the edge was often only half the measured."}, "notes": ["The onsets share the error of HSE06's gap. In our tests on 80 compounds of Cu or Ag, HSE06 missed the measured gap by 0.35 eV on average, and was usually too narrow.", "The remaining notes are on the crystal's structure and ground state.", "r²SCAN puts Cu's and Ag's filled d levels too high, so such a compound's gap is typically 0.6 to 1.1 eV too narrow, and can close."], "caution": "Some of these results are doubtful; see the notes after them.", "values": {"refractive_index_at_long_wavelengths": 2.72, "electronic_permittivity": 7.39, "refractive_index_at_589_nm": 3.11, "abbe_number": null, "onset_of_direct_absorption_at_1_per_μm_eV": 1.95, "onset_above_band_gap_eV": 0.09, "onset_of_direct_absorption_at_10_per_μm_eV": 2.82, "direct_absorption_at_589_nm_per_μm": 1.7, "efficiency_of_an_ideal_solar_cell_0.5_μm_thick_by_direct_absorption_percent": 21.9}, "structure": {"cell": {"a": 11.087}, "sites": [["Cu", "4a", 0, 0, 0], ["Sc", "4c", 0.25, 0.25, 0.25], ["Sc", "16e", 0.6307, 0.6307, 0.6307], ["Se", "16e", 0.3832, 0.3832, 0.3832], ["Se", "16e", 0.8719, 0.8719, 0.8719]], "relaxed_in": "r²SCAN", "starting_structure": "a calculated one from the Alexandria database"}, "ground_state": {"method": "r²SCAN", "program": "dft", "energy_above_hull_meV_per_atom": 49, "magnetic_order": "none"}, "notes_on_the_results": {"notes": ["Every transition is moved up by 0.74 eV, which makes the least direct gap 1.86 eV, as in HSE06. That is also its band gap.", "The transition across r²SCAN's least direct gap, at Γ, is weak: its Kane energy 2|p|²/m is 0.35 eV, as a mean over polarisations. That is summed over the 3 transitions within about 0.03 eV of the lowest. The first transition at that point whose mean Kane energy is 1 eV or more lies 1.06 eV higher.", "Up to 9 eV, the mean ε₂, smoothed, has 5 peaks, of which the lowest in energy and the most prominent are 10 at 3.0 eV, 7.3 at 4.1 eV, 11 at 5.1 eV and 8.7 at 6.3 eV.", "Light of 589 nm lies above the direct gap, so the index there is the real part of a complex one, which we haven't tested and which can change fast with the wavelength. The index rises by 0.3790 from 656 to 486 nm, for an Abbe number of 5.6, which doesn't count, since the crystal absorbs at or near those wavelengths.", "Sunlight (AM1.5G) offers 17.9 mA/cm² above the band gap of 1.86 eV, of which a film 500 nm thick on a mirror, with no reflection at its front, absorbs 15.2. With only the radiative loss of a perfect absorber with that gap, a film's efficiency would be 21.9%.", "Spin–orbit coupling, which is left out, narrows the band gap by 0.05 eV, and may move the onsets by as much."]}, "run_times": {"this_property": ["HSE06 single point (14 atoms, 4×4×4 k-mesh): 49 s on 16 vCPUs (AMD EPYC).", "r²SCAN single point with independent-particle optics, 2 runs (14 atoms, 4×4×4 k-mesh): 19 s (1 k-point for the optics, 46 empty bands) and 3.7 min (88 empty bands) on 4 vCPUs (AMD EPYC).", "Together these used 29 vCPU-minutes."]}}